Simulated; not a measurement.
{"molecule": "SnHBr", "what": "The cross section and rate for the ionisation of bromohydridotin by electrons, with its polarisability, in the gas", "formula": "HBrSn", "about": "Each species is calculated as one molecule in vacuum, in its lowest form found. Molecules are chosen to fill series, and some have never been made.", "series": ["The ions of MHBr, in the gas", "The ions of SnBrX, in the gas", "The ions of SnHX, in the gas", "The ions of SnHₙBr, in the gas", "The ions of SnH₂₋ₙBrₙ, in the gas", "The ions of SnHBrₙ, in the gas"], "method": {"structure": "The lowest form found of the neutral, a singlet, from starts that the learned potential OrbMol-v2 proposed. It was relaxed in ωB97X-D3(BJ), in PySCF.", "cross_section": "The binary-encounter-Bethe (BEB) model of Kim and Rudd (Phys. Rev. A 50, 3954), a formula with no fitted constant, on the binding and kinetic energies of Hartree–Fock orbitals from PySCF 2.15.1. Those are in def2-TZVP. The level with the largest share (93%) of the orbital that ωB97X-D3(BJ)'s ion lacks is moved to ωB97M-V's vertical ionisation energy, as is any that lies above that, and the others keep Hartree–Fock's energies, which are often too deep. The rates depend strongly on those levels, so they're rougher than the peak. It's the total over all the ions that a collision gives, but leaves out excitation followed by autoionisation. Orbitals of like energies are listed together. Atoms beyond Ne have that basis uncontracted, and SBKJC core potentials, after Huo and Kim (Chem. Phys. Lett. 319, 576). Ionisation from those cores is left out.", "on_G₀W₀'s_levels": "The same sum, on ωB97X-D3(BJ)'s orbitals in that basis, with their binding energies from PySCF's G₀W₀ (density-fitted, by analytic continuation), and with no level moved. Each estimates a band of the photoelectron spectrum, without spin–orbit coupling, though beyond about 20 eV a real band often breaks up into satellites. Levels that DFT puts deeper than 40 eV only keep DFT's energies, and are marked so. A level's make-up is Löwdin's, in the free atoms' orbitals.", "dipole_and_polarisability": "ωB97M-V without its VV10 term, in PySCF, with all electrons in x2c-TZVPPall and diffuse functions. The polarisability is the electronic part alone, from the dipole in small static fields."}, "checks_against_measurements": ["On 13 measured peak cross sections of main-group molecules (etchants, CO2 and halides of Si, Ga, Ge and Sn), BEB on Hartree–Fock's levels is off by a mean of 1.54 Å² (20.6%), and it misses the limits that were set beforehand (20% in values, 50% in their differences, and 85% of those with the right sign). Its mean signed error is -9.8%, and its largest is 3.71 Å². Its differences between related molecules are 38% off, and 10 of the 11 that are clearly not zero have the right sign. On those 13, BEB on G₀W₀'s levels is off by 22.7%, and misses the limits too. On 7 more (alcohols, oxides of nitrogen and C2H2), which are too few to judge, the two are off by 12.5% and 20.6%, or 16.1% and 19.5% with a rough value for SiMe4.", "The rates, and the cross sections away from the peak, aren't checked.", "On 240 measured photoelectron bands up to 20 eV, of 50 small closed-shell molecules with no metal (matched in order), G₀W₀ is off by a mean of 0.24 eV (1.6%) and at most 1.0 eV, which passes the limit of 3% that was set beforehand. On 58 measured first bands of closed shells, many with heavy atoms, G₀W₀ is off by a mean of 0.15 eV (1.3%) and at most 0.5 eV, which passes the limit of 3% that was set beforehand. Radicals' aren't checked.", "On 16 measured polarisabilities (of hydrides, halides, three metallocenes and OsO4), ωB97M-V is off by a mean of 0.31 Å³ (3.6%), which passes the limit of 6% that was set beforehand, as do its trends. It had no case like this one, so this counts as unchecked."], "vertical_ionisation_energy_eV": {"ωB97M-V": 9.15, "PBE0-D3(BJ)": 9.01, "r²SCAN-D4": 8.94, "B2GP-PLYP-D3(BJ)": 9.1, "CCSD(T)": 9.19}, "Hartree–Fock_orbitals_[binding_eV,kinetic_eV,electrons]": [[9.1, 12.5, 2, "moved to the ionisation energy"], [11.2, 16.6, 4], [12.2, 14.7, 2], [16.8, 9.3, 2], [27.4, 12.7, 2]], "BEB_cross_section_Å²": {"10 eV": 0.223, "12 eV": 0.985, "15 eV": 2.8, "20 eV": 5.21, "30 eV": 7.79, "50 eV": 9.12, "70 eV": 8.91, "100 eV": 8.09, "200 eV": 5.82, "500 eV": 3.16, "1000 eV": 1.86}, "its_peak": {"eV": 54, "Å²": 9.13}, "BEB_rate_coefficient_for_Maxwellian_electrons_m³_per_s": {"kT = 2 eV": {"value": 5e-16, "with_the_methods'_highest_and_lowest_ionisation_energies": [5e-16, 5.5e-16]}, "kT = 3 eV": {"value": 3.5e-15, "with_the_methods'_highest_and_lowest_ionisation_energies": [3.5e-15, 3.8e-15]}, "kT = 5 eV": {"value": 1.9e-14, "with_the_methods'_highest_and_lowest_ionisation_energies": [1.9e-14, 2e-14]}, "kT = 10 eV": {"value": 8.3e-14, "with_the_methods'_highest_and_lowest_ionisation_energies": [8.3e-14, 8.5e-14]}}, "on_G₀W₀'s_levels": {"G₀W₀_levels_[binding_eV,kinetic_eV,electrons,make-up]": [[9.2, 13.5, 2, "33% Sn 5p, 27% Br 4p"], [10.7, 16.4, 4, "88% Br 4p"], [11.7, 14.7, 2, "54% Br 4p, 22% Sn 5p"], [15.8, 9.3, 2, "59% Sn 5s"], [23.5, 12.9, 2, "89% Br 4s"]], "BEB_cross_section_Å²": {"10 eV": 0.213, "12 eV": 1.17, "15 eV": 3.1, "20 eV": 5.67, "30 eV": 8.41, "50 eV": 9.74, "70 eV": 9.48, "100 eV": 8.58, "200 eV": 6.14, "500 eV": 3.33, "1000 eV": 1.95}, "its_peak": {"eV": 52, "Å²": 9.75}, "BEB_rate_coefficient_for_Maxwellian_electrons_m³_per_s": {"kT = 2 eV": 5.6e-16, "kT = 3 eV": 3.9e-15, "kT = 5 eV": 2.1e-14, "kT = 10 eV": 9e-14}, "agreement": "Its first level, at 9.16 eV, is within 1% of ωB97M-V's vertical ionisation energy. Its peak is 7% above that on Hartree–Fock's levels, and its rate at kT = 3 eV is 11% above theirs."}, "in_ωB97M-V": {"dipole_moment_D": 2.6, "mean_polarisability_Å³": 10.0}, "atoms_in_ωB97X-D3(BJ)_Å": "Sn 0.000 0.000 0.000; H -1.551 -0.829 0.155; Br 0.944 -1.751 -1.511", "run_times": ["ωB97X-D3(BJ) relaxations of a neutral species, with its vibrations, and its single points in four functionals and with spin–orbit coupling, and its ions at that structure, its Hartree–Fock orbitals and its dipole in small fields, in PySCF (3 atoms): 169 s on 4 vCPUs (AMD EPYC).", "ωB97X-D3(BJ) single points of a neutral and its cation, with the neutral's Hartree–Fock orbitals and G0W0 levels, in PySCF (3 atoms): 22 s on 4 vCPUs (Intel Xeon)."]}